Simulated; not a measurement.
{"formula": "CsRb(BF4)2", "space_group": "R-3m", "property": "electric field gradients and quadrupole couplings", "method": {"name": "r²SCAN", "program": "dft", "known_error": "In our tests on 74 crystals, 83 quadrupole couplings of various elements lay typically 10% from the measured ones, and within 25% four times in five, though small ones can be far off."}, "notes": ["The gradients are for atoms at rest. Vzz is the tensor's principal value of largest size. A coupling is the size of eQVzz/h, for the isotope's tabulated quadrupole moment Q (Stone, IAEA, INDC(NDS)-0833, 2021). A site's number counts its element's sites in the structure's order.", "The remaining notes are on the crystal's structure and ground state.", "The gap of a halide in r²SCAN is typically 25 to 35% too narrow, by our tests."], "values": {"sites": {"Cs": {"Vzz_1e21_V_per_m2": 4.53, "asymmetry": 0.0, "isotope": "133Cs", "quadrupole_coupling_size_MHz": 0.376, "highest_NQR_line_MHz": 0.08}, "Rb": {"Vzz_1e21_V_per_m2": -3.7, "asymmetry": 0.0, "isotope": "87Rb", "quadrupole_coupling_size_MHz": 12.0, "highest_NQR_line_MHz": 5.98}, "B": {"Vzz_1e21_V_per_m2": -0.047, "asymmetry": 0.0, "Vzz_axis": "along c (towards a neighbouring F)", "isotope": "11B", "quadrupole_coupling_size_MHz": 0.047, "highest_NQR_line_MHz": 0.023}, "F1": {"Vzz_1e21_V_per_m2": 14.2, "asymmetry": 0.0}, "F2": {"Vzz_1e21_V_per_m2": 13.9, "asymmetry": 0.02}}}, "structure": {"cell": {"a": 5.502, "c": 22.935}, "sites": [["Cs", "3a", 0, 0, 0], ["Rb", "3b", 0, 0, 0.5], ["B", "6c", 0, 0, 0.2407], ["F", "6c", 0, 0, 0.1796], ["F", "18h", 0.1386, 0.8614, 0.2614]], "relaxed_in": "r²SCAN", "starting_structure": "a calculated one, made by putting other elements into a structure from the Materials Project or the Crystallography Open Database and relaxing it with the learned potential PET-OMat"}, "ground_state": {"method": "r²SCAN", "program": "dft", "energy_above_hull_meV_per_atom": 4, "magnetic_order": "none"}, "notes_on_the_results": {"notes": ["By Löwdin's projections, B's p orbital along the axis of Vzz holds 0.52 electrons, and the two across it 0.52 each on average. These counts move charge from anions to cations, so they compare only between sites with like neighbours, and to about 0.03 electron. In our tests an imbalance of under 0.2 electron followed the gradient poorly."]}, "run_times": {"this_property": ["r²SCAN single point with electric field gradients (12 atoms, 196 k-points): 6 s on 4 vCPUs (AMD EPYC).", "r²SCAN single point (12 atoms, 196 k-points): 8 s on 4 vCPUs (AMD EPYC).", "Together these used 56 vCPU-seconds."]}}